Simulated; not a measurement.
{"formula": "Ag3AsSe4", "space_group": "I-42m", "property": "Seebeck coefficient against doping and temperature", "of": {"carriers": "holes"}, "method": {"name": "Boltzmann equation at a constant relaxation time, on r²SCAN's bands with spin–orbit coupling and without rVV10", "program": "The DFT code and BoltzTraP2 26.3.1", "known_error": "In our tests on six undoped semimetals at 300 K, it had the wrong sign in four, and missed the measured coefficients by 9 to 177 μV/K. In later tests with the DFT code on ScAs and WSi₂, whose bands overlap by over 1 eV, it had the right signs, and missed their small coefficients by up to 7 μV/K. In our tests on 18 doped crystals with gaps under 1 eV in r²SCAN, it missed 76 measured coefficients by 24 μV/K in the median, and nine in ten by under 100."}, "notes": ["BoltzTraP2 interpolated the bands from 205 k-points that symmetry leaves distinct, and misses further points near the edges by about 3 meV.", "Each mass is that of one parabolic band with as many holes and the same conductivity or Seebeck coefficient. Those are of the holes alone, and count the undoped crystal's own among them.", "The values without an axis are for grains of all orientations side by side.", "While one sign of carrier conducts, the coefficient depends on how the relaxation time changes with energy, and not on its length. The second set of values has scattering in proportion to the density of states, which in doped crystals missed measurements by more, nearly always falling short, and sometimes had the wrong sign.", "Doping only moves the Fermi level in the static crystal's bands, which is crude at 10²¹ per cm³. Phonon drag and polarons are left out, and whether the crystal can be so doped or so heated isn't calculated.", "The remaining notes are on the crystal's structure and ground state.", "r²SCAN+rVV10 puts Cu's and Ag's filled d levels too high, so such a compound's gap is typically 0.6 to 1.1 eV too narrow, and can close."], "caution": "Some of these results are doubtful; see the notes after them.", "values": {"net_doping_per_cm3": [1e+18, 1e+19, 1e+20, 1e+21], "seebeck_coefficient_microvolt_per_K": {"300 K": [-33, 214, 194, 93], "600 K": [-48, 43, 274, 152], "900 K": [-43, -17, 197, 185]}, "seebeck_coefficient_with_scattering_by_density_of_states_microvolt_per_K": {"300 K": [-26, -100, -172, 8], "600 K": [-5, -21, -108, -87], "900 K": [4, -1, -45, -134]}, "seebeck_coefficient_by_axis_microvolt_per_K": {"a": {"300 K": [-42, 201, 197, 100], "600 K": [-54, 36, 278, 158], "900 K": [-59, -32, 191, 188]}, "c": {"300 K": [-12, 237, 188, 79], "600 K": [-36, 59, 267, 141], "900 K": [-6, 19, 210, 179]}}, "conductivity_over_relaxation_time_1e18_per_ohm_m_s": {"300 K": [0.38, 0.44, 3.2, 30], "600 K": [1.4, 1.2, 3.1, 26], "900 K": [3.2, 3.1, 3.7, 23]}, "conductivity_over_relaxation_time_by_axis_1e18_per_ohm_m_s": {"a": {"300 K": [0.4, 0.43, 3.0, 30], "600 K": [1.4, 1.3, 3.1, 27], "900 K": [3.4, 3.3, 3.8, 23]}, "c": {"300 K": [0.35, 0.48, 3.6, 30], "600 K": [1.3, 1.2, 3.3, 25], "900 K": [2.9, 2.8, 3.6, 22]}}, "undoped_seebeck_coefficient_microvolt_per_K": {"300 K": -64, "600 K": -56, "900 K": -46}, "undoped_seebeck_coefficient_with_scattering_by_density_of_states_microvolt_per_K": {"300 K": -12, "600 K": -4, "900 K": 5}, "undoped_seebeck_coefficient_by_axis_microvolt_per_K": {"a": {"300 K": -68, "600 K": -61, "900 K": -62}, "c": {"300 K": -55, "600 K": -45, "900 K": -9}}, "undoped_conductivity_over_relaxation_time_1e18_per_ohm_m_s": {"300 K": 0.45, "600 K": 1.4, "900 K": 3.2}, "undoped_conductivity_over_relaxation_time_by_axis_1e18_per_ohm_m_s": {"a": {"300 K": 0.47, "600 K": 1.5, "900 K": 3.4}, "c": {"300 K": 0.4, "600 K": 1.4, "900 K": 2.9}}, "undoped_carriers_of_each_sign_per_cm3": {"300 K": 9.2e+17, "600 K": 6.5e+18, "900 K": 2.9e+19}, "fermi_level_below_the_valence_band_top_eV": {"300 K": [-0.08, -0.03, 0.04, 0.17], "600 K": [-0.16, -0.13, -0.02, 0.14], "900 K": [-0.2, -0.19, -0.1, 0.1]}, "conductivity_mass_in_electron_masses": {"300 K": [0.89, 0.89, 0.89, 0.94], "600 K": [0.96, 0.96, 0.97, 1.1], "900 K": [1.1, 1.1, 1.1, 1.3]}, "seebeck_mass_in_electron_masses": {"300 K": [1.7, 1.7, 2.0, 3.3], "600 K": [2.5, 2.6, 2.7, 3.1], "900 K": [2.8, 2.8, 2.8, 2.9]}, "highest_power_factor_over_relaxation_time_1e10_W_per_m_K2_s": {"300 K": 26, "600 K": 61, "900 K": 77}, "doping_at_that_power_factor_per_cm3": {"300 K": 1e+21, "600 K": 1e+21, "900 K": 1e+21}, "seebeck_coefficient_at_that_power_factor_microvolt_per_K": {"300 K": 93, "600 K": 152, "900 K": 185}, "with_a_coefficient_of_at_least_100_microvolt_per_K": {"highest_power_factor_over_relaxation_time_1e10_W_per_m_K2_s": {"300 K": 24}, "doping_at_that_power_factor_per_cm3": {"300 K": 8e+20}, "seebeck_coefficient_at_that_power_factor_microvolt_per_K": {"300 K": 101}}, "gap_of_these_bands_eV": 0.01}, "structure": {"cell": {"a": 5.969, "c": 11.518}, "sites": [["Ag", "2a", 0, 0, 0], ["Ag", "4d", 0, 0.5, 0.25], ["As", "2b", 0, 0, 0.5], ["Se", "8i", 0.2289, 0.2289, 0.3814]], "relaxed_in": "r²SCAN+rVV10", "starting_structure": "a guess, made by putting other elements into another crystal's structure, and relaxing or resizing it with learned potentials"}, "ground_state": {"method": "r²SCAN+rVV10", "program": "dft", "energy_above_hull_meV_per_atom": 58, "magnetic_order": "none"}, "notes_on_the_results": {"notes": ["The undoped crystal's own electrons and holes change the coefficient by 10 μV/K or more up to 10¹⁹ per cm³ at 300 K, up to 10²⁰ at 600 K and up to 10²⁰ at 900 K, and the second set's often at heavier doping and lower temperature too. Those values, of which some even have their sign reversed, hang on the gap, and on giving electrons and holes the same relaxation time. r²SCAN usually makes a gap too narrow. HSE06 gives these bands a gap of 0.56 eV.", "The bands have next to no gap or overlap, against a gap or overlap of under 0.05 eV without spin–orbit coupling. A narrow gap or an overlap can change much with the method, and these results with it.", "Within 0.3 eV of their top, the valence bands have maxima at Γ (one valley, shared by 2 bands), at the zone-boundary point k = (0.5, 0.5, 0) (one valley, 0.19 eV lower), at Γ (one valley, 0.20 eV lower) and at a point near k = (0.58, 0, 0) (4 valleys, in one spin–orbit branch, 0.20 eV lower). Here k is in the reciprocal axes of the conventional cell. Valleys with a barrier of under 15 meV between them count as one. Where the coupling parts the spins, a valley that is named for a point may lie beside it.", "If the real crystal has a gap, even HSE06 may leave it too narrow or closed, since the structure was relaxed without one, which can move the bonds that set it.", "The undoped values hang on the gap, and the coefficient above all on the assumption that electrons and holes have the same relaxation time. At 900 K the two sets disagree even in its sign, so the bands alone don't settle it.", "The highest power factor is sought among the dopings of 10¹⁷ to 10²¹ per cm³ that give the coefficient the carriers' own sign, and leave the Fermi level within 0.5 eV of the gap. At 300, 600 and 900 K it is still rising at one of those limits. At 300 K its coefficient is under 100 μV/K in size, so the carriers' own conduction of heat would leave a poor thermoelectric.", "The remaining notes are on the crystal's structure and ground state.", "Another structure of this formula, one built by analogy with a form of Ag₃PSe₄, in space group Pmn2_1, lies 19 meV per atom below the crystal."]}, "run_times": {"this_property": ["r²SCAN single point, 2 runs (8 atoms): 9 s (75 k-points) and 23 s (432 k-points) on 4 vCPUs (AMD EPYC).", "r²SCAN single point with band energies, 2 runs (8 atoms, 245 k-points): 16 s (bands at 3 k-points) and 36 s (bands at 105 k-points) on 4 vCPUs (AMD EPYC).", "r²SCAN single point with band energies (8 atoms, 245 k-points, bands at 336 k-points): 28 s on 16 vCPUs (AMD EPYC).", "r²SCAN+SOC single point with band energies, 4 runs (8 atoms, 245 k-points): from 20 s (bands at 3 k-points) to 47 s (bands at 117 k-points) on 16 vCPUs (AMD EPYC), summing to 2.2 min.", "BoltzTraP2, band interpolation and Boltzmann transport (8 atoms, 12 bands, 205 irreducible k-points): 15 s on 4 vCPUs (AMD EPYC).", "BoltzTraP2, band interpolation and search for valleys (8 atoms, 12 bands, 205 irreducible k-points): 13 s on 4 vCPUs (AMD EPYC).", "Together these used 50 vCPU-minutes."]}}